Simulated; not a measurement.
{"formula": "CrIr3", "space_group": "Pm-3m", "property": "magnetic ground state among collinear orders", "method": {"name": "r²SCAN", "program": "dft", "known_error": "On metals of V to Ni other than oxides and halides in our tests, it told rightly whether a magnet has a net moment or is an antiferromagnet in 82 of 96, made strong magnets' net moments 14% too large on average, and gave moments to 13 of 22 that have no magnetic order. Its competing phases and elements may have used one too. Put on one zero, their energies agreed within 0.13 meV per atom in nine of ten, but about one magnetic run in fifty ended in another state."}, "notes": ["The moments are spins alone, and a site's is that within a sphere whose radius is about 0.4 of its atom's shortest bond.", "The values with spin–orbit coupling rest on a further run, with no atom moved and the spins started along c. All the others leave it out.", "The polarisation is averaged over about 0.1 eV.", "Moments that are too large can reverse the polarisation's sign, as they do in iron.", "In our tests r²SCAN made most magnetic metals' net moments too large, a few by over half. A weak moment can be several times too large, and even a large one may not be real."], "caution": "Some of these results are doubtful; see the notes after them.", "structure": {"cell": {"a": 3.806}, "sites": [["Cr", "1a", 0, 0, 0], ["Ir", "3c", 0, 0.5, 0.5]], "relaxed_in": "r²SCAN", "starting_structure": "a calculated one from the Materials Project"}, "values": {"magnetic_order": "ferromagnetic", "kind_of_order_is_decided_in_this_method": true, "net_moment_μB_per_formula_unit": 1.33, "magnetisation_T": 0.28, "site_moments_μB": {"Cr": 2.33, "Ir": -0.34}, "spin_polarisation_at_fermi_level_percent": 46, "with_spin_orbit": {"sizes_of_spin_moments_μB": {"Cr": 2.35, "Ir": 0.31}, "net_spin_moment_μB_per_formula_unit": 1.43}, "without_it_on_the_same_k_points": {"sizes_of_spin_moments_μB": {"Cr": 2.33, "Ir": 0.32}, "net_spin_moment_μB_per_formula_unit": 1.37}, "list_of_orders": [{"order": "parallel spins", "energy_meV_per_magnetic_atom": 0}, {"order": "spins opposed in all of the Cr–Cr pairs at 3.81 Å", "energy_meV_per_magnetic_atom": 76}, {"order": "spins opposed in 1/6 of the Cr–Cr pairs at 3.81 Å", "energy_meV_per_magnetic_atom": 89}, {"order": "spins opposed in 1/3 of the Cr–Cr pairs at 3.81 Å", "energy_meV_per_magnetic_atom": 170}]}, "ground_state": {"method": "r²SCAN", "program": "dft", "energy_above_hull_meV_per_atom": 0}, "notes_on_the_results": {"notes": ["By their coarse meshes of k-points, the list's energies can be several meV off.", "The opposed moments on Ir are too small to count in the order's name, and over 0.5 μB they would make it ferrimagnetic.", "This is the lowest state found from seven collinear starts. The list's distances and energies, per Cr, are from rougher runs with fewer k-points, on the structure relaxed from parallel spins. With the two compared states relaxed and with the full k-points, the best other state lies 97 meV per Cr higher. The list leaves out further states, from +247 up."]}}